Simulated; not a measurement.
{"formula": "Ag3ReBr7", "space_group": "Cm", "property": "magnetic ground state among collinear orders", "method": {"name": "r²SCAN+rVV10", "program": "dft", "known_error": "On insulators without a U in our tests, it told rightly whether a magnet has a net moment or is an antiferromagnet in 124 of 135, missed measured ordered moments by 0.4 μB on average, and gave an order to 9 of 22 that really have none. Its competing phases and elements may have used any of our builds. Put on one zero, their energies agreed within 0.13 meV per atom in nine of ten, but about one magnetic run in fifty ended in another state."}, "notes": ["The moments are spins alone, and a site's is that within a sphere whose radius is about 0.4 of its atom's shortest bond. That holds only a third to three quarters of a 4d or 5d ion's spin.", "A label such as Br1 counts that element's sites, in the structure's order.", "The values with spin–orbit coupling rest on a further run, with no atom moved and the spins started along c. All the others leave it out.", "Without a U, the gap in r²SCAN+rVV10 of a compound with moments on an open d shell can be several times too narrow.", "With spin–orbit coupling a gap in r²SCAN+rVV10 is usually too narrow, so it needn't be nearer the real one than the gap without.", "The magnetic orders were compared without spin–orbit coupling, which is strong on Re, and can change which is lowest."], "caution": "Some of these results are doubtful; see the notes after them.", "values": {"magnetic_order": "antiferromagnetic", "kind_of_order_is_decided_in_this_method": true, "net_moment_μB_per_formula_unit": 0.0, "site_moments_μB": {"Re": [1.82, -1.82], "Br1": [0.08, -0.08], "Br4": [0.05, -0.05]}, "with_spin_orbit": {"sizes_of_spin_moments_μB": {"Re": 1.77}}, "without_it_on_the_same_k_points": {"sizes_of_spin_moments_μB": {"Re": 1.82}}, "list_of_orders": [{"order": "the ground state's order (spins opposed in half of the Re–Re pairs at 7.35 Å and all at 7.37 Å)", "energy_meV_per_magnetic_atom": -15.6}, {"order": "spins opposed in half of the Re–Re pairs at 7.35 Å and none at 7.37 Å", "energy_meV_per_magnetic_atom": -14.9}, {"order": "spins opposed in all of the Re–Re pairs at 7.35 Å and all at 7.37 Å", "energy_meV_per_magnetic_atom": -14.4}, {"order": "spins opposed in all of the Re–Re pairs at 7.35 Å and none at 7.37 Å", "energy_meV_per_magnetic_atom": -13.4}, {"order": "parallel spins", "energy_meV_per_magnetic_atom": 0}]}, "structure": {"cell": {"a": 12.632, "b": 7.53, "c": 7.374, "beta": 117.53}, "sites": [["Ag", "2a", 0, 0, 0], ["Ag", "4b", 0.2424, 0.2001, 0.5349], ["Re", "2a", 0.6223, 0, 0.9697], ["Br", "2a", 0.5174, 0, 0.1764], ["Br", "2a", 0.7356, 0, 0.7502], ["Br", "2a", 1.0534, 0, 0.3848], ["Br", "4b", 0.26, 0.2587, 0.1731], ["Br", "4b", 0.4833, 0.2354, 0.7298]], "relaxed_in": "r²SCAN+rVV10", "starting_structure": "a calculated one from the Alexandria database"}, "ground_state": {"method": "r²SCAN+rVV10", "program": "dft", "energy_above_hull_meV_per_atom": 55}, "notes_on_the_results": {"notes": ["By their coarse meshes of k-points, the list's energies can be several meV off.", "The crystal's relaxation moved far from the starting structure.", "The crystal's strongest bonds, judged by their lengths, formed layers before its relaxation, and now form a three-dimensional network.", "Spins are opposed in half of the Re–Re pairs at 7.35 Å and in all at 7.37 Å. The spins form alternating (1 1 −1) layers, 5.2 Å apart. With its spins parallel, the net moment is 3.00 μB per formula unit, which counts the spin outside the spheres too.", "This is the lowest state found from 11 collinear starts. The list's distances and energies, per Re, are from rougher runs with fewer k-points, on the structure relaxed from parallel spins. With the full k-points, and relaxed only where that promised a gain, this state lies 15.3 meV per Re below parallel spins. Relaxing this order promised next to no gain, so its structure is the one to which the parallel start relaxed. The list leaves out further states, from −2.9 up.", "By our own fit to the orders' energies, the Re–Re pairs at 7.35 Å favour opposed spins, yet this order has half of them parallel. So a non-collinear order, which this search leaves out, may be lower."]}}